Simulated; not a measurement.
{"formula": "ScAl3N4", "space_group": "Cm", "property": "a calculation that gave no result", "of": {"calculation": "a search for hops in a learned potential", "settings": {"ion": "N", "by": "interstitial"}}, "method": {"name": "a search for hops in a learned potential, for the crystal as relaxed in r²SCAN", "program": "UPET 0.3.1, and the DFT code"}, "notes": ["The remaining notes are on the crystal's structure and ground state.", "The gap in r²SCAN is typically 20 to 30% too narrow, by our tests."], "caution": "Some of these results are doubtful; see the notes after them.", "structure": {"cell": {"a": 11.564, "b": 3.205, "c": 5.596, "beta": 118.94}, "sites": [["Sc", "2a", 0, 0, 0], ["Al", "2a", 0.2402, 0, 0.8994], ["Al", "2a", 0.4946, 0, 0.4882], ["Al", "2a", 0.7479, 0, 0.4151], ["N", "2a", 0.052, 0, 0.6956], ["N", "2a", 0.3007, 0, 0.2941], ["N", "2a", 0.5628, 0, 0.2479], ["N", "2a", 0.7946, 0, 0.7943]], "relaxed_in": "r²SCAN", "starting_structure": "an ordered model of a disordered alloy, made by putting other elements into a structure from the Materials Project or the Crystallography Open Database and relaxing it with the learned potential PET-OMat"}, "ground_state": {"method": "r²SCAN", "program": "dft", "energy_above_hull_meV_per_atom": 157, "magnetic_order": "none"}, "notes_on_the_results": {"notes": ["No barrier is given for interstitial N, since the search in the learned potential failed to reach the saddle of a hop that may decide the barrier, and a second search, in PET-OMat, gave no sound path either. So DFT had no sound path to calculate. The search ran in the learned potential PET-MAD, in a supercell of 64 atoms that repeats every 8.5 Å, with the crystal's lattice held. The interstitial and its saddles were then relaxed again in a cell of 320 atoms (16.4 Å), whose energies are given. The potential has no notion of charge. The interstitial can rest in several forms. Form A is at (0.99, 0.50, 0.21), with 1 Al at 1.80 Å, 2 Sc at 2.10 Å and 1 N at 1.32 Å. Form B, which is 0.01 eV lower, is at (0.74, 0.38, 0.19), with 2 Al at 1.88 to 1.91 Å and 1 N at 1.36 Å. Form C, which is 0.08 eV higher, is at (0.47, 0.36, 0.62), with 2 Al at 1.80 to 2.07 Å, 1 Sc at 2.08 Å and 1 N at 1.36 Å. Form D, which is 0.10 eV higher, is at (0.82, 0.21, 0.78), with 2 Al at 1.83 to 1.97 Å, 1 Sc at 2.13 Å and 1 N at 1.37 Å. Energies are counted from the interstitial's lowest form. The interstitial's lowest hops are one from form A to form C, in which 2 atoms move together, by 2.92 and 0.94 Å, with its saddle at 1.90 eV; one from form C to form D, of 2.67 Å along ⟨1 1 −1⟩, at 2.06 eV; one from form C to form D, of 3.59 Å along ⟨221⟩, at 2.25 eV; one from form D to form D, of 2.53 Å, at 2.26 eV; one from form C to form D, in which 2 atoms move together, by 2.67 and 2.53 Å, at 2.26 eV. Of 40 candidate hops, 13 were followed to a saddle. As the potential relaxes them, without DFT, the hops that it followed to a saddle cross the crystal in the ab plane at 2.25 eV, which is at best an upper limit. That figure doesn't count as a value. Halfway along, and roughly relaxed by the potential in the smaller cell, 3 hops whose saddles weren't reached lie at 0.12 eV, 0.18 eV and 0.47 eV. The search broke down there, so that is no result. 2 of their bands had their highest images at 18.34 eV and 7.56 eV when given up, which is no result either. The search was then repeated with PET-OMat as the potential. As the potential relaxes them, without DFT, the hops that it followed to a saddle cross the crystal along b at 1.90 eV, which is at best an upper limit. That figure doesn't count as a value. Halfway along, and roughly relaxed by the potential in the smaller cell, 2 hops whose saddles weren't reached lie at 0.00 eV and 0.27 eV. The search broke down there, so that is no result. One of their bands had its highest image at 10.44 eV when given up, which is no result either. Every barrier, place, length and energy here, but the perfect crystal's, comes from structures that the learned potential relaxed and DFT didn't. Fixed settings of the search for hops, unless a run says otherwise: BFGS relaxes the defect's forms to 0.015 eV/Å or for 150 steps, whichever comes first. A band starts with 5 to 9 images between its ends, and has springs of 1 eV/Å² and the improved tangent. FIRE moves it to 0.3 eV/Å or for 25 steps, and then, with its top image climbing and looser limits for the others, to 0.04 eV/Å or for 80 steps. A band that passes a resting place is split there. A top image that hasn't settled is then moved on its own, by BFGS. A hop is given up if its ends relax to other places, if over 0.12 eV/Å is left on its top image, or if an atom jumps over 2.2 Å between images. In a larger cell BFGS relaxes each form and saddle to 0.01 eV/Å or for 110 steps, with a saddle kept from moving along its band. Any band still running 120 minutes into the search is stopped, and so is any relaxation at 180 minutes. Within one search, any second potential only recalculates the energies, with no atom moved, and its figures aren't given here.", "In hindsight, the atoms don't move in step in the hop whose moves are 2.67 and 2.53 Å, though they're said to move together. At the top of its path, at least one of them has under a third of the fastest one's pace, for the length of its move."]}, "run_times": {"this_calculation": ["The learned potential PET-MAD, relaxations and nudged elastic bands for an interstitial's hops (65 atoms, at least 13 paths, minima and saddles relaxed again with 321 atoms): 2.0 h on 16 vCPUs (AMD EPYC).", "The learned potential PET-OMat, relaxations and nudged elastic bands for an interstitial's hops (65 atoms, at least 21 paths, minima and saddles relaxed again with 321 atoms): 82 min on 16 vCPUs (AMD EPYC).", "Together these used 53 vCPU-hours."]}}